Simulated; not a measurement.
{"material": "K₀.₅Ag₀.₅TaO₃/La₀.₅Bi₀.₅GaO₃ on K₀.₅Ag₀.₅TaO₃(001)", "family": "junctions of perovskite oxides", "design": {"substrate": "K0.5Ag0.5TaO3", "face": "001", "first": "K0.5Ag0.5TaO3", "second": "La0.5Bi0.5GaO3"}, "junction": "K₀.₅Ag₀.₅TaO₃/La₀.₅Bi₀.₅GaO₃ on K₀.₅Ag₀.₅TaO₃(001)", "structure": "perovskite", "substrate": "K₀.₅Ag₀.₅TaO₃", "face": "(001)", "method": {"program": "dft", "version": "0.2.0 for most permittivities and relaxations of superlattices", "settings": "PAW at 520 eV. Each layer is relaxed in r²SCAN as a strained bulk crystal. Its band edges are those of a dielectric-dependent hybrid, which is PBE0 with its share of exact exchange set once to the inverse of the layer's electronic permittivity in r²SCAN. r²SCAN adds the shifts from a finer k-mesh and from spin–orbit coupling. The potentials at the atoms of an r²SCAN superlattice line up the two layers, whose middles are held while the interfaces relax, and the barriers are the mean of its two interfaces'."}, "check_against_measurements": {"summary": "The barrier for holes was compared with five measured junctions (Schafranek et al., 2011; Treske et al., 2015; Baniecki et al., 2017; Kim et al., 2019; Hoffmann et al., 2026), which are too few for a verdict. Two of the five are photoemission values that their authors think 0.3 and 0.4 eV too small, and two more junctions were left out since laboratories disagree. Its mean error was 0.58 eV in a value, more than the measured values' mean size of 0.34 eV, and 0.43 eV in a change between two junctions, which beats predicting no change (0.73 eV) only through one of the five. Two barriers calculated as 1.1 eV were measured as 0.16 and 0.30 eV, and one calculated as −0.54 eV as 0.15 eV. HSE06, which hadn't been chosen beforehand, did better on the same five, with 0.37 eV in a value and 0.16 eV in a change. The barrier for electrons did worse than predicting no change, with a mean error of 1.2 eV on six junctions, whose values were derived from valence offsets and gaps, or from tunnelling fits that their authors call underestimates (Kim et al., 2017 and 2019; Cho et al., 2021). Alloys and the gaps are unchecked.", "properties": {"barrier for holes": {"bar": "missed, with too few cases, an error in a change of 0.43 eV, against a bar of 0.35 and 0.73 for predicting no change, and an error in a value of 0.58 eV, against a bar of 0.17", "least_change_taken_as_resolved": "0.75 eV"}}, "failed": {"barrier for electrons": "an error in a change of 0.83 eV, against a bar of 0.13 and 0.27 for predicting no change"}}, "warnings": "An alloy is one small ordered cell, the interfaces are undoped, and the atoms don't vibrate. Whether a layer could be grown, or would relax its strain, separate or take another structure, is untested. Each bulk layer keeps a centre of inversion, so a ferroelectric is calculated unpolarised. The superlattice's free planes can polarise. In five junctions with a titanate, barring their moves in the plane changed the r²SCAN line-up by up to 0.05 eV. Relaxed in the DFT code's r²SCAN, eleven alloys' lattice constants lay from 0.1% below to 0.8% above the interpolated ones, so an alloy's strains can be out by that much. Two B cations in equal amounts are in rock-salt order, whose gap may be far from a random alloy's. The layers share an AO plane at one interface and a BO₂ plane at the other, and the barriers are the mean of the two. Those planes leave no charge even where the cations' valences differ, so any electron gas is left out.", "definitions": "The barrier for electrons is the second layer's conduction edge less the first's, and that for holes is the first's valence edge less the second's. Of the four methods, the last is the result, and the only one that the check against measurements speaks of. The substrate only sets the lattice in the plane. Strain is positive under tension, against a lattice that in an alloy is interpolated linearly between calculated ones.", "barriers_from_the_first_layer_into_the_second_eV": {"r²SCAN": {"electrons": 1.735, "holes": -0.387}, "HSE06": {"electrons": 1.664, "holes": -0.527}, "dielectric-dependent hybrid": {"electrons": 1.658, "holes": -0.492}, "that hybrid with spin–orbit coupling": {"electrons": 1.027, "holes": -0.478}}, "calculated_alignment": "staggered (type II)", "layers": [{"material": "K₀.₅Ag₀.₅TaO₃", "is_an_ordered_model_of_an_alloy": true, "strains_along_the_cell_vectors_in_the_plane_percent": [0.0, 0.0], "principal_strains_in_the_plane_percent": [0.0, 0.0], "strain_along_the_growth_percent": 0.54, "mean_bonds_A": {"Ta–O": 1.983}, "mean_B_O_B_angles_degrees": {"in the plane": 179.8, "across the plane": 179.8}, "electronic_permittivity_r2scan": 5.31, "share_of_exact_exchange": 0.188, "orbitals_of_the_edges_r2scan": {"valence": {"O 2p": 0.82, "Ag 4d": 0.178}, "conduction": {"Ta 5d": 1.0}}, "gap_eV": {"r²SCAN": 2.558, "HSE06": 3.53, "dielectric-dependent hybrid": 3.735, "that hybrid with spin–orbit coupling": 3.584}, "structure_before_relaxing_A": {"symbols": ["O", "O", "O", "O", "O", "O", "O", "O", "O", "O", "O", "O", "Ta", "Ta", "Ta", "Ta", "K", "Ag", "K", "Ag"], "cell": [[5.598, 0.0, 0.0], [0.0, 5.598, 0.0], [0.0, 0.0, 7.917]], "positions": [[1.25955, 1.53945, -0.197919], [4.05855, 1.25955, 0.197919], [1.53945, 4.33845, -0.197919], [4.33845, 4.05855, 0.197919], [0.279908, 0.0, 1.97925], [2.519092, 2.799, 1.97925], [1.25955, 1.53945, 4.156419], [4.05855, 1.25955, 3.760581], [1.53945, 4.33845, 4.156419], [4.33845, 4.05855, 3.760581], [-0.279908, 0.0, 5.93775], [3.078908, 2.799, 5.93775], [0.0, 0.0, 0.0], [2.799, 2.799, 0.0], [0.0, 0.0, 3.9585], [2.799, 2.799, 3.9585], [2.799, 0.0, 1.97925], [0.0, 2.799, 1.97925], [2.799, 0.0, 5.93775], [0.0, 2.799, 5.93775]]}, "structure_after_relaxing_A": {"symbols": ["O", "O", "O", "O", "O", "O", "O", "O", "O", "O", "O", "O", "Ta", "Ta", "Ta", "Ta", "K", "Ag", "K", "Ag"], "cell": [[5.598, 0.0, 0.0], [0.0, 5.598, 0.0], [0.0, 0.0, 7.959881]], "positions": [[1.400765, 1.398228, 7.957234], [4.196732, 1.397726, -3.3e-05], [1.401268, 4.200274, 7.959914], [4.197235, 4.199772, 0.002647], [0.00146, 0.002152, 1.98997], [2.796919, 2.797313, 1.98997], [1.400765, 1.398228, 3.982587], [4.196732, 1.397726, 3.979973], [1.401268, 4.200274, 3.979908], [4.197235, 4.199772, 3.977294], [5.59654, -0.002152, 5.969911], [2.801081, 2.800687, 5.969911], [-0.0, -0.0, -0.0], [2.799, 2.799, 0.0], [-0.0, -0.0, 3.979941], [2.799, 2.799, 3.979941], [2.79897, -4.2e-05, 1.98997], [1.6e-05, 2.798903, 1.98997], [2.79903, 4.2e-05, 5.969911], [-1.6e-05, 2.799097, 5.969911]]}}, {"material": "La₀.₅Bi₀.₅GaO₃", "is_an_ordered_model_of_an_alloy": true, "strains_along_the_cell_vectors_in_the_plane_percent": [1.84, 1.84], "principal_strains_in_the_plane_percent": [1.84, 1.84], "strain_along_the_growth_percent": -1.54, "mean_bonds_A": {"Ga–O": 2.005}, "mean_B_O_B_angles_degrees": {"in the plane": 156.0, "across the plane": 153.0}, "electronic_permittivity_r2scan": 5.36, "share_of_exact_exchange": 0.187, "orbitals_of_the_edges_r2scan": {"valence": {"O 2p": 0.848, "La 4f": 0.006, "Bi 6s": 0.128}, "conduction": {"O 2s": 0.174, "O 2p": 0.165, "Ga 4s": 0.565, "La 6s": 0.031, "La 5d": 0.009, "La 4f": 0.011, "Bi 6s": 0.031, "Bi 6p": 0.011}}, "gap_eV": {"r²SCAN": 3.906, "HSE06": 4.667, "dielectric-dependent hybrid": 4.902, "that hybrid with spin–orbit coupling": 4.133}, "structure_before_relaxing_A": {"symbols": ["O", "O", "O", "O", "O", "O", "O", "O", "O", "O", "O", "O", "Ga", "Ga", "Ga", "Ga", "La", "Bi", "La", "Bi"], "cell": [[5.598, 0.0, 0.0], [0.0, 5.598, 0.0], [0.0, 0.0, 7.689538]], "positions": [[1.25955, 1.53945, -0.192237], [4.05855, 1.25955, 0.192237], [1.53945, 4.33845, -0.192237], [4.33845, 4.05855, 0.192237], [0.279902, 0.0, 1.922384], [2.519098, 2.799, 1.922384], [1.25955, 1.53945, 4.037006], [4.05855, 1.25955, 3.652532], [1.53945, 4.33845, 4.037006], [4.33845, 4.05855, 3.652532], [-0.279902, 0.0, 5.767153], [3.078902, 2.799, 5.767153], [0.0, 0.0, 0.0], [2.799, 2.799, 0.0], [0.0, 0.0, 3.844769], [2.799, 2.799, 3.844769], [2.799, 0.0, 1.922384], [0.0, 2.799, 1.922384], [2.799, 0.0, 5.767153], [0.0, 2.799, 5.767153]]}, "structure_after_relaxing_A": {"symbols": ["O", "O", "O", "O", "O", "O", "O", "O", "O", "O", "O", "O", "Ga", "Ga", "Ga", "Ga", "La", "Bi", "La", "Bi"], "cell": [[5.598, 0.0, 0.0], [0.0, 5.598, 0.0], [0.0, 0.0, 7.654354]], "positions": [[1.197991, 1.602537, 7.3319], [3.996268, 1.196395, 0.295144], [1.601732, 4.401605, 7.35921], [4.400009, 3.995463, 0.322454], [0.410185, 0.164936, 1.913588], [2.328335, 2.869222, 1.913588], [1.197991, 1.602537, 4.149631], [3.996268, 1.196395, 3.532033], [1.601732, 4.401605, 4.12232], [4.400009, 3.995463, 3.504723], [5.187815, -0.164936, 5.740765], [3.269665, 2.728778, 5.740765], [-0.0, 0.0, 0.0], [2.799, 2.799, 0.0], [-0.0, 0.0, 3.827177], [2.799, 2.799, 3.827177], [2.836532, -0.198558, 1.913588], [-0.027426, 2.531959, 1.913588], [2.761468, 0.198558, 5.740765], [0.027426, 3.066041, 5.740765]]}}], "superlattice": {"thicknesses_A": {"K₀.₅Ag₀.₅TaO₃": 21.9, "La₀.₅Bi₀.₅GaO₃": 24.9}, "atoms_held": [1, 3, 6, 8, 11, 14, 17, 20, 23, 26, 29, 31, 34, 36, 39, 42, 45, 48, 51, 53, 56, 59, 63, 66, 70, 73, 76, 79, 82, 85, 89, 92, 95, 98, 102, 105, 108, 111, 115, 118], "structure_before_relaxing_A": {"symbols": ["O", "O", "O", "O", "O", "O", "O", "O", "O", "O", "O", "O", "O", "O", "O", "O", "O", "O", "O", "O", "O", "O", "O", "O", "O", "O", "O", "O", "O", "O", "O", "O", "O", "Ta", "Ta", "Ta", "Ta", "Ta", "Ta", "Ta", "Ta", "Ta", "Ta", "Ta", "K", "K", "K", "Ag", "Ag", "Ag", "K", "K", "Ag", "Ag", "Ag", "O", "O", "O", "O", "O", "O", "O", "O", "O", "O", "O", "O", "O", "O", "O", "O", "O", "O", "O", "O", "O", "O", "O", "O", "O", "O", "O", "O", "O", "O", "O", "O", "O", "O", "O", "O", "O", "O", "O", "Ga", "Ga", "Ga", "Ga", "Ga", "Ga", "Ga", "Ga", "Ga", "Ga", "Ga", "Ga", "Ga", "La", "La", "La", "Bi", "Bi", "Bi", "La", "La", "La", "La", "Bi", "Bi", "Bi"], "cell": [[5.598, 0.0, 0.0], [0.0, 5.598, 0.0], [0.0, 0.0, 46.766323]], "positions": [[1.400765, 1.398228, 46.763676], [1.400765, 1.398228, 7.957234], [1.400765, 1.398228, 15.917115], [4.196732, 1.397726, 7.959848], [4.196732, 1.397726, 15.919729], [1.401268, 4.200274, 3.3e-05], [1.401268, 4.200274, 7.959914], [1.401268, 4.200274, 15.919795], [4.197235, 4.199772, 7.962528], [4.197235, 4.199772, 15.922409], [0.00146, 0.002152, 1.98997], [0.00146, 0.002152, 9.949851], [0.00146, 0.002152, 17.909732], [2.796919, 2.797313, 1.98997], [2.796919, 2.797313, 9.949851], [2.796919, 2.797313, 17.909732], [1.400765, 1.398228, 3.982587], [1.400765, 1.398228, 11.942468], [1.400765, 1.398228, 19.902349], [4.196732, 1.397726, 3.979973], [4.196732, 1.397726, 11.939854], [4.196732, 1.397726, 19.899735], [1.401268, 4.200274, 3.979908], [1.401268, 4.200274, 11.939789], [1.401268, 4.200274, 19.89967], [4.197235, 4.199772, 3.977294], [4.197235, 4.199772, 11.937175], [4.197235, 4.199772, 19.897056], [5.59654, 5.595848, 5.969911], [5.59654, 5.595848, 13.929792], [2.801081, 2.800687, 5.969911], [2.801081, 2.800687, 13.929792], [2.801081, 2.800687, 21.889673], [-0.0, -0.0, -0.0], [-0.0, -0.0, 7.959881], [-0.0, -0.0, 15.919762], [2.799, 2.799, 7.959881], [2.799, 2.799, 15.919762], [-0.0, -0.0, 3.979941], [-0.0, -0.0, 11.939822], [-0.0, -0.0, 19.899703], [2.799, 2.799, 3.979941], [2.799, 2.799, 11.939822], [2.799, 2.799, 19.899703], [2.79897, 5.597958, 1.98997], [2.79897, 5.597958, 9.949851], [2.79897, 5.597958, 17.909732], [1.6e-05, 2.798903, 1.98997], [1.6e-05, 2.798903, 9.949851], [1.6e-05, 2.798903, 17.909732], [2.79903, 4.2e-05, 5.969911], [2.79903, 4.2e-05, 13.929792], [5.597984, 2.799097, 5.969911], [5.597984, 2.799097, 13.929792], [5.597984, 2.799097, 21.889673], [1.197991, 1.602537, 23.480807], [1.197991, 1.602537, 31.135162], [1.197991, 1.602537, 38.789515], [3.996268, 1.196395, 24.098406], [3.996268, 1.196395, 31.75276], [3.996268, 1.196395, 39.407113], [3.996268, 1.196395, 0.295144], [1.601732, 4.401605, 23.508118], [1.601732, 4.401605, 31.162472], [1.601732, 4.401605, 38.816825], [4.400009, 3.995463, 24.125716], [4.400009, 3.995463, 31.78007], [4.400009, 3.995463, 39.434423], [4.400009, 3.995463, 0.322454], [0.410185, 0.164936, 25.71685], [0.410185, 0.164936, 33.371204], [0.410185, 0.164936, 41.025558], [2.328335, 2.869222, 25.71685], [2.328335, 2.869222, 33.371204], [2.328335, 2.869222, 41.025558], [1.197991, 1.602537, 27.952892], [1.197991, 1.602537, 35.607246], [1.197991, 1.602537, 43.2616], [3.996268, 1.196395, 27.335294], [3.996268, 1.196395, 34.989648], [3.996268, 1.196395, 42.644002], [1.601732, 4.401605, 27.925582], [1.601732, 4.401605, 35.579936], [1.601732, 4.401605, 43.234289], [4.400009, 3.995463, 27.307984], [4.400009, 3.995463, 34.962338], [4.400009, 3.995463, 42.616692], [5.187815, 5.433064, 21.889672], [5.187815, 5.433064, 29.544026], [5.187815, 5.433064, 37.19838], [5.187815, 5.433064, 44.852734], [3.269665, 2.728778, 29.544026], [3.269665, 2.728778, 37.19838], [3.269665, 2.728778, 44.852734], [-0.0, -0.0, 23.803262], [-0.0, -0.0, 31.457616], [-0.0, -0.0, 39.11197], [2.799, 2.799, 23.803262], [2.799, 2.799, 31.457616], [2.799, 2.799, 39.11197], [2.799, 2.799, 0.0], [-0.0, -0.0, 27.630438], [-0.0, -0.0, 35.284792], [-0.0, -0.0, 42.939146], [2.799, 2.799, 27.630438], [2.799, 2.799, 35.284792], [2.799, 2.799, 42.939146], [2.836532, 5.399442, 25.71685], [2.836532, 5.399442, 33.371204], [2.836532, 5.399442, 41.025558], [5.570574, 2.531959, 25.71685], [5.570574, 2.531959, 33.371204], [5.570574, 2.531959, 41.025558], [2.761468, 0.198558, 21.889672], [2.761468, 0.198558, 29.544026], [2.761468, 0.198558, 37.19838], [2.761468, 0.198558, 44.852734], [0.027426, 3.066041, 29.544026], [0.027426, 3.066041, 37.19838], [0.027426, 3.066041, 44.852734]]}, "structure_after_relaxing_A": {"symbols": ["O", "O", "O", "O", "O", "O", "O", "O", "O", "O", "O", "O", "O", "O", "O", "O", "O", "O", "O", "O", "O", "O", "O", "O", "O", "O", "O", "O", "O", "O", "O", "O", "O", "Ta", "Ta", "Ta", "Ta", "Ta", "Ta", "Ta", "Ta", "Ta", "Ta", "Ta", "K", "K", "K", "Ag", "Ag", "Ag", "K", "K", "Ag", "Ag", "Ag", "O", "O", "O", "O", "O", "O", "O", "O", "O", "O", "O", "O", "O", "O", "O", "O", "O", "O", "O", "O", "O", "O", "O", "O", "O", "O", "O", "O", "O", "O", "O", "O", "O", "O", "O", "O", "O", "O", "O", "Ga", "Ga", "Ga", "Ga", "Ga", "Ga", "Ga", "Ga", "Ga", "Ga", "Ga", "Ga", "Ga", "La", "La", "La", "Bi", "Bi", "Bi", "La", "La", "La", "La", "Bi", "Bi", "Bi"], "cell": [[5.598, 0.0, 0.0], [0.0, 5.598, 0.0], [0.0, 0.0, 46.766323]], "positions": [[1.355927, 1.433832, 46.502154], [1.400765, 1.398228, 7.957234], [1.391385, 1.40539, 15.841727], [4.196732, 1.397726, 7.959848], [4.183819, 1.390818, 15.939668], [1.533616, 4.328405, -0.236233], [1.401268, 4.200274, 7.959914], [1.409676, 4.213937, 15.901662], [4.197235, 4.199772, 7.962528], [4.207958, 4.186335, 15.983983], [0.125133, 0.065475, 2.018523], [0.00146, 0.002152, 9.949851], [0.103482, 0.097026, 17.905856], [2.61668, 2.779502, 2.003514], [2.796919, 2.797313, 9.949851], [2.634484, 2.740276, 17.907485], [1.371903, 1.417417, 4.08051], [1.400765, 1.398228, 11.942468], [1.364258, 1.432141, 20.11872], [4.178701, 1.385231, 3.942658], [4.196732, 1.397726, 11.939854], [4.049838, 1.186228, 19.872595], [1.408655, 4.235, 4.039114], [1.401268, 4.200274, 11.939789], [1.620392, 4.350582, 20.023899], [4.213689, 4.194913, 3.910577], [4.197235, 4.199772, 11.937175], [4.398347, 4.001119, 19.634426], [5.555045, 5.586208, 5.987665], [5.59654, 5.595848, 13.929792], [2.839808, 2.812439, 5.975508], [2.801081, 2.800687, 13.929792], [3.090086, 2.848002, 21.816232], [0.008025, 0.050281, 0.130349], [0.0, 0.0, 7.959881], [0.011924, -0.000887, 15.911131], [2.799, 2.799, 7.959881], [2.794538, 2.788589, 15.911321], [0.008542, 0.00446, 4.045152], [0.0, 0.0, 11.939822], [0.00112, 0.002647, 19.89464], [2.789372, 2.79755, 3.927102], [2.799, 2.799, 11.939822], [2.843809, 2.824715, 19.892872], [2.819188, 5.58325, 2.00097], [2.79897, 5.597958, 9.949851], [2.810029, 5.582625, 17.867555], [0.011251, 2.825201, 1.957571], [1.6e-05, 2.798903, 9.949851], [0.038197, 2.775742, 17.87354], [2.800645, 0.002286, 5.976653], [2.79903, 4.2e-05, 13.929792], [5.580794, 2.802707, 5.962084], [5.597984, 2.799097, 13.929792], [5.575921, 2.835973, 22.108524], [1.278852, 1.525689, 23.549363], [1.197991, 1.602537, 31.135162], [1.184696, 1.616307, 38.811265], [4.001527, 1.201252, 23.963753], [3.996268, 1.196395, 31.75276], [3.984889, 1.190193, 39.386979], [4.119513, 1.265893, 0.023191], [1.623476, 4.421338, 23.650418], [1.601732, 4.401605, 31.162472], [1.602334, 4.403334, 38.826068], [4.27585, 4.11328, 24.109865], [4.400009, 3.995463, 31.78007], [4.393938, 4.00375, 39.436215], [4.38411, 4.046236, 0.112712], [0.350354, 0.204215, 25.726342], [0.410185, 0.164936, 33.371204], [0.385163, 0.17302, 41.000872], [2.372601, 2.804105, 25.732878], [2.328335, 2.869222, 33.371204], [2.354675, 2.849597, 41.014508], [1.149952, 1.645718, 27.89475], [1.197991, 1.602537, 35.607246], [1.165497, 1.615472, 43.192603], [3.960307, 1.161329, 27.395102], [3.996268, 1.196395, 34.989648], [3.963626, 1.138773, 42.709246], [1.628203, 4.430307, 27.888516], [1.601732, 4.401605, 35.579936], [1.665839, 4.452805, 43.137367], [4.439496, 3.965278, 27.347759], [4.400009, 3.995463, 34.962338], [4.476272, 3.924712, 42.704147], [5.33935, 5.431598, 21.813011], [5.198945, 5.429689, 29.550749], [5.187815, 5.433064, 37.19838], [5.289235, 5.399824, 44.815761], [3.260156, 2.733607, 29.548077], [3.269665, 2.728778, 37.19838], [3.181846, 2.797182, 44.829237], [0.005474, -0.080113, 23.787206], [0.0, 0.0, 31.457616], [-0.011714, -0.006129, 39.096449], [2.817237, 2.811041, 23.797854], [2.799, 2.799, 31.457616], [2.822232, 2.801789, 39.101557], [2.792978, 2.8347, 0.085653], [-0.01993, -0.00484, 27.638456], [0.0, 0.0, 35.284792], [0.033124, 0.001089, 42.905998], [2.838332, 2.80572, 27.634607], [2.799, 2.799, 35.284792], [2.747356, 2.778218, 42.931669], [2.853138, 5.419699, 25.721301], [2.836532, 5.399442, 33.371204], [2.848521, 5.395601, 41.02906], [5.719713, 2.473406, 25.68619], [5.570574, 2.531959, 33.371204], [5.642115, 2.505756, 41.001846], [2.78673, 0.1164, 22.058162], [2.750998, 0.203304, 29.544035], [2.761468, 0.198558, 37.19838], [2.769396, 0.151941, 44.861107], [0.001671, 3.076556, 29.509747], [0.027426, 3.066041, 37.19838], [-0.187079, 3.089092, 44.79538]]}}, "run_times": ["r²SCAN relaxation of a strained layer in the DFT code, 4 runs (20 atoms): 35 to 66 s each on 16 vCPUs (AMD EPYC, Intel Xeon).", "r²SCAN bands and permittivity of a strained layer in the DFT code, 2 runs (20 atoms): 96 to 146 s each on 16 vCPUs (AMD EPYC, Intel Xeon).", "r²SCAN, HSE06, dielectric-dependent hybrid and spin–orbit levels of a strained layer in the DFT code, 2 runs (20 atoms): 121 to 161 s each on 16 vCPUs (AMD EPYC).", "r²SCAN relaxation of the superlattice (120 atoms): 278 s on 16 vCPUs (AMD EPYC)."]}